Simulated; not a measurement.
{"material": "Fd-3m HfW₂(100) on Im-3m Li(100)", "family": "joints between two conductors", "design": {"substrate": "Li", "film": "HfW2", "fit": 1}, "method": "One abrupt interface between two stoichiometric slabs in vacuum, at 0 K, with the film strained to the substrate. Indices are on the axes of each space group's standard setting. Each crystal was relaxed beforehand in r²SCAN+rVV10 in VASP. The learned potential PET-MAD ranked its faces and endings, and with D3 chose the arrangement, and but for magnetic metals and some other magnets set the film's thinning and inner displacements and each slab's far face, which DFT holds as they are. r²SCAN+rVV10 in our DFT code (PAW, 480 eV, dipole correction) relaxed up to 6 Å on each side of the interface, and the same atoms of each slab alone, for up to three pairs of endings. The values are those of the pair with the highest work of separation less the cost of its two cuts, which is the potential's less what the bare slabs gain in DFT.", "check_against_measurements": {"summary": "The works were compared with published values for 30 pairs. The 6 pairs of solid elements, whose values rest on estimated surface energies, were 0.27 J/m² off (root mean square), but the 24 of a metal on a carbide, nitride or boride, mostly measured as liquid drops and then raised by 28% (the median by which the solid metals' calculated surface energies exceed their liquids' measured surface tensions), were 1.3 J/m² too high on average, and their differences hardly beat predicting none (1.15 against 1.26 J/m²). The work functions of 41 faces, nearly all of elements, were 0.31 eV off, and 0.11 eV too low on average. Works between other compounds, and the distance, are unchecked. About a fifth of the library was added after this comparison: most of its magnets, ordered alloys and semimetals, every crystal of over 24 atoms, and those with Pr, Nd or a noble gas.", "properties": {"work of separation": {"bar": "missed, with an error in a change of 1.18 J/m², against a bar of 0.45 and 1.44 for predicting no change", "least_change_taken_as_resolved": "1.45 J/m²"}, "contact potential": {"bar": "missed, with an error in a change of 0.41 eV, against a bar of 0.30 and 0.82 for predicting no change", "least_change_taken_as_resolved": "0.45 eV"}}}, "warnings": ["Nothing tests how far the two crystals would react in time, or whether this interface could be grown. Other faces, endings or oxygen contents can give very different values."], "caution": "Some of these results are doubtful; see the notes after them.", "substrate": {"formula": "Li", "space_group": "Im-3m", "lattice_lengths_A": [3.474, 3.474, 3.474], "face": "(100)", "cells_in_the_ending": 1, "outer_planes_before_relaxing": "Li, Li at 1.7 Å", "bare_work_function_eV": 3.08}, "film": {"formula": "HfW2", "space_group": "Fd-3m", "lattice_lengths_A": [7.558, 7.558, 7.558], "face": "(100)", "cells_in_the_ending": 1, "outer_planes_before_relaxing": "W₂, Hf at 0.9 Å, W₂ at 1.9 Å, Hf at 2.8 Å", "on_the_relaxed_bare_face": "each element's outermost atom lies at a depth of 0.0 Å for W and 0.8 Å for Hf", "note": "The lattice lengths are the unstrained crystal's, and the bare levels the strained film's.", "bare_work_function_eV": 4.16}, "fit": "2 cells of HfW₂(100) on 5 of Li(100), with [010] along [02-1], in 60.3 Å² and 77 atoms; the film is strained by +2.8% and +2.8% in the plane and −2.3% along its normal", "values": {"work_of_separation_J_per_m2": 2.44, "shortest_distance_across_A": 2.62, "contact_potential_eV": 1.08}, "standard_errors": {}, "definitions": {"work_of_separation_J_per_m2": "The energy to part the interface into two relaxed slabs, with the film still strained.", "shortest_distance_across_A": "The shortest distance between an atom of the substrate and one of the film.", "contact_potential_eV": "The film's work function less the substrate's, on the bare faces that join."}, "search": ["the learned potential PET-MAD, with D3's dispersion, relaxed 32 placings of 2 pairs of endings, and has a work of separation of 2.50 J/m² for this one", "HfW₂ ends, before relaxing and in one cell of its face, in W₂, Hf at 0.9 Å, W₂ at 1.9 Å, Hf at 2.8 Å"], "other_endings": ["in the same DFT with HfW₂ ending in Hf, W₂ at 0.9 Å, Hf at 1.9 Å, W₂ at 2.8 Å, which ranks 0.32 J/m² behind: contact potential +0.68 eV and work of separation 2.10 J/m², with a bare work function of 3.77 eV for HfW₂ and W–Li nearest across (its joined cell's furthest atom, of Li, moved 1.57 Å; less sure, for a rearranged joined cell)"], "bonding": "shortest distance across 2.62 Å (W–Li, the film's atom first); contacts within 1.17 times their covalent radii and 0.7 Å of both atoms' shortest: W–Li 38.1 per nm² at 2.62–3.34 Å, Hf–Li 13.3 per nm² at 3.06–3.52 Å", "structure": {"cell_A": [[3.474, 6.948, 0.0], [-6.948, 3.474, 0.0], [0.0, 0.0, 38.4]], "symbols": "Li Li Li Li Li Li Li Li Li Li Li Li Li Li Li Li Li Li Li Li Li Li Li Li Li Li Li Li Li Li Li Li Li Li Li Hf W W Hf W W Hf W W Hf W W Hf W W Hf W W Hf W W Hf W W Hf W W Hf W W Hf W W Hf W W Hf W W Hf W W", "substrate_atoms": 35, "positions_from_the_learned_potential_A": [[-3.47, 3.49, 7.61], [-1.74, 5.22, 9.46], [-3.47, 3.48, 11.13], [-1.74, 5.21, 12.82], [-3.38, 3.59, 14.43], [-1.14, 5.46, 16.23], [-3.24, 4.72, 17.15], [-3.47, 6.96, 7.61], [-1.74, 8.7, 9.46], [-3.47, 6.95, 11.13], [-1.74, 8.68, 12.82], [-3.44, 6.92, 14.52], [-1.31, 9.24, 16.58], [-3.18, 7.39, 17.24], [0.0, 0.01, 7.61], [-5.21, 5.22, 9.46], [-0.0, 0.0, 11.13], [-5.21, 5.21, 12.82], [-3.55, 10.19, 14.42], [-5.63, 5.14, 15.85], [2.69, 6.7, 17.16], [0.0, 3.49, 7.61], [1.74, 5.22, 9.46], [-0.0, 3.48, 11.13], [1.74, 5.21, 12.82], [-0.22, 3.42, 14.34], [1.22, 4.42, 16.57], [-5.63, 5.33, 18.51], [0.0, 6.96, 7.61], [-1.74, 1.75, 9.46], [-0.0, 6.95, 11.13], [-1.74, 1.74, 12.82], [0.27, 7.25, 14.74], [-1.69, 2.35, 16.86], [-0.27, 7.06, 18.42], [-4.68, 2.7, 30.79], [-1.66, 6.59, 30.07], [1.0, 7.48, 30.07], [-3.8, 8.77, 29.21], [-0.77, 8.34, 28.3], [0.1, 5.73, 28.3], [-2.94, 6.16, 27.39], [-3.37, 3.13, 26.46], [-2.51, 9.2, 26.46], [-0.33, 7.03, 25.53], [-2.5, 4.86, 24.61], [-3.37, 7.47, 24.61], [-4.68, 2.69, 23.67], [-1.63, 6.6, 22.75], [0.97, 7.47, 22.76], [-3.8, 8.77, 21.83], [-0.75, 8.32, 20.91], [0.1, 5.73, 20.88], [-2.93, 6.15, 20.03], [-3.29, 3.11, 19.17], [-2.56, 9.22, 19.17], [0.53, 4.44, 30.79], [0.07, 1.38, 30.07], [-4.21, 5.75, 30.07], [-2.07, 3.56, 29.21], [0.97, 3.13, 28.3], [-5.11, 4.0, 28.3], [-1.2, 0.95, 27.39], [1.84, 4.86, 26.46], [-0.77, 3.99, 26.46], [-5.55, 5.3, 25.53], [2.71, 6.6, 24.61], [-1.64, 2.26, 24.61], [0.53, 4.43, 23.67], [0.1, 1.4, 22.75], [-4.24, 5.73, 22.76], [-2.07, 3.56, 21.82], [0.97, 3.14, 20.9], [-5.11, 4.01, 20.91], [-1.2, 0.98, 20.03], [1.97, 4.9, 19.19], [-0.89, 3.99, 19.07]], "relaxed_positions_A": [[-3.47, 3.49, 7.61], [-1.74, 5.22, 9.46], [-3.47, 3.48, 11.13], [-1.74, 5.21, 12.82], [-3.33, 3.6, 14.5], [-1.12, 5.36, 16.43], [-3.38, 4.79, 17.28], [-3.47, 6.96, 7.61], [-1.74, 8.7, 9.46], [-3.47, 6.95, 11.13], [-1.74, 8.68, 12.82], [-3.42, 6.88, 14.54], [-1.27, 9.24, 16.58], [-3.13, 7.42, 17.28], [0.0, 0.01, 7.61], [-5.21, 5.22, 9.46], [-0.0, 0.0, 11.13], [-5.21, 5.21, 12.82], [-3.56, 10.09, 14.5], [-5.69, 5.07, 15.89], [2.56, 6.74, 17.22], [0.0, 3.49, 7.61], [1.74, 5.22, 9.46], [-0.0, 3.48, 11.13], [1.74, 5.21, 12.82], [-0.17, 3.45, 14.29], [1.3, 4.37, 16.51], [-5.71, 5.4, 18.55], [0.0, 6.96, 7.61], [-1.74, 1.75, 9.46], [-0.0, 6.95, 11.13], [-1.74, 1.74, 12.82], [0.21, 7.16, 14.74], [-1.63, 2.42, 16.93], [-0.27, 7.08, 18.47], [-4.7, 2.74, 30.87], [-1.68, 6.63, 30.14], [0.98, 7.52, 30.15], [-3.82, 8.81, 29.28], [-0.79, 8.37, 28.37], [0.08, 5.77, 28.37], [-2.96, 6.2, 27.46], [-3.39, 3.16, 26.53], [-2.53, 9.24, 26.53], [-0.36, 7.07, 25.6], [-2.53, 4.9, 24.68], [-3.39, 7.5, 24.68], [-4.69, 2.73, 23.77], [-1.65, 6.64, 22.83], [0.94, 7.5, 22.84], [-3.82, 8.81, 21.93], [-0.79, 8.37, 20.98], [0.07, 5.76, 20.96], [-2.95, 6.19, 20.12], [-3.25, 3.07, 19.26], [-2.64, 9.32, 19.24], [0.51, 4.47, 30.87], [0.05, 1.42, 30.14], [-4.24, 5.78, 30.15], [-2.09, 3.6, 29.28], [0.95, 3.16, 28.37], [-5.13, 4.03, 28.37], [-1.22, 0.99, 27.46], [1.82, 4.9, 26.53], [-0.79, 4.03, 26.53], [-5.57, 5.33, 25.6], [2.69, 6.64, 24.68], [-1.66, 2.29, 24.68], [0.51, 4.47, 23.77], [0.08, 1.43, 22.84], [-4.26, 5.77, 22.83], [-2.09, 3.6, 21.92], [0.95, 3.18, 20.99], [-5.13, 4.04, 20.98], [-1.22, 1.01, 20.13], [1.96, 4.85, 19.25], [-0.92, 4.09, 19.19]], "largest_force_eV_per_A": 0.043}, "notes_on_the_results": {"warnings": ["The joined cell has rearranged, moving an atom of Li in Li by 2.1 Å, and another search could end elsewhere.", "In the joined cell, through much of the slab of Li, some distances between neighbours have changed by about 0.3 Å beyond any strain, so it may no longer have the structure that is named."]}, "run_times": ["structure search with the learned potential PET-MAD and D3 (77 atoms): 204 s on 16 vCPUs (AMD EPYC).", "r²SCAN+rVV10 relaxation of a slab in our DFT code, 4 runs (42 to 77 atoms): 48 to 155 s each on 16 vCPUs (AMD EPYC).", "r²SCAN+rVV10 single point of a slab in our DFT code, 4 runs (42 to 77 atoms): 31 to 133 s each on 16 vCPUs (AMD EPYC).", "r²SCAN+rVV10 relaxation of a slab in our DFT code (35 atoms): 85 s on 16 vCPUs (Intel Xeon).", "r²SCAN+rVV10 single point of a slab in our DFT code (35 atoms): 27 s on 16 vCPUs (Intel Xeon)."]}